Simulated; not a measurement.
{"material": "amorphous Si₀.₆Al₀.₄O₁.₈ on monolayer WSe₂", "family": "amorphous insulators on monolayer channels", "design": {"channel": "WSe2", "host": "Si", "guest": "Al", "share": 0.4, "nitrogen": 0}, "what": "one periodic stack of amorphous Si₀.₆Al₀.₄O₁.₈ and monolayer WSe₂, with two interfaces", "formula": "Al20W12H8O94Se24Si30", "method": "A stack is periodic, with one perfect trigonal prismatic sheet of 12 formula units between the two faces of a film of the insulator. The film was melted and quenched alone by the learned potential PET-MAD, with every mass set to 25 u, and four hydrogens on each face, which extra anions balance (two H₂O in an oxide). Restraints kept it within 21 Å, the anions apart, and each hydrogen on an anion near its face. That potential, with D3's dispersion, laid the sheet on the film and set the stack's height. Then r²SCAN+rVV10 relaxed its atoms for up to about eight steps at Γ, and r²SCAN at one other k-point lined up the sheet and the film's middle by the potentials at their atoms. The insulator's edges are medians over 6 cells of the glass alone, which PET-MAD quenched and r²SCAN relaxed. They are from PBE0 with 1/ε∞ of exact exchange, in one snapshot of PET-MAD's zero-point and 300 K vibrations. The sheet is cut from the 2H crystal, as r²SCAN+rVV10 relaxes that. Its edges are the free sheet's in HSE06, each moved as spin–orbit coupling moves r²SCAN's. The code is our DFT code, but for the crystal, the spin–orbit shifts and the glass's ε∞, which are VASP's.", "check_against_measurements": {"summary": "This method failed its check, against 20 barriers for holes by photoemission on MoS₂ and WS₂ of one or more layers. A change of insulator was 1.31 eV off (root mean square), where 0.5 was allowed and predicting no change gives 1.28. The values were 1.0 eV off, and the worst, one each of TiO₂ and ZnO, 2.5 eV. Three changes of channel on silica were 0.95 eV off, against 0.57. Six conduction edges by internal photoemission were from 0.4 eV too low to 1.4 eV too high. These figures are from before hydrogen was tethered to the anions in the melt. The channel's gap, which the barrier for electrons subtracts, is unchecked, as are the density, the permittivity and the bonds.", "properties": {}}, "caveats": ["The barriers rest on the dipoles of the film's faces, which the potential and the assumed amount of hydrogen set, and the standard errors leave that out. The potential feels no long-range field, and nothing keeps a film unpolarised. So a stack's barriers are for the film's middle, between faces whose own can differ by 2 eV. An insulator that is grown on a sheet may meet it quite differently, and its screening of the sheet's gap isn't included.", "A stack has a gap if r²SCAN gives it over 0.3 eV at its one k-point. The others are averaged in, and the mean is unsound if they are the majority.", "By our own rule, a cell is partly crystallised if its cations' strongest Bragg peak is over half a perfect crystal's. Glassy ones have 0.15 to 0.4 of it, and some lie between.", "The hybrid's gaps of these glasses can miss those of real films by about 2 eV either way. Silica's is 9.9 eV against a measured 8.9 (Afanas'ev and Stesmans, 2000).", "The quick quench leaves defects in some films, such as molecules of water, or silicon with under four anions."], "against_photoemission": "This very pair wasn't compared. In the check's SiO₂ on multilayer WSe₂, the insulator's conduction edge over the channel's valence edge is 0.41 eV below one group's measured value. This design may miss by another amount.", "this_stack": {"electron_barrier_ev": 1.578, "hole_barrier_ev": 5.363, "r2scan_gap_at_one_k_point_ev": 2.297}, "mean_of_all_stacks": {"electron_barrier_ev": 1.745, "hole_barrier_ev": 5.201, "percent_with_a_gap": 100.0}, "partly_crystallised": false, "strongest_bragg_peak_of_the_cations": 0.194, "closest_pair_across_without_hydrogen": {"atoms": "Se–O", "angstrom": 2.98}, "hydrogens_on_no_anion": 0, "oxygens_with_two_or_more_hydrogens": 1, "silicons_with_under_four_anions": 0, "quench_ps": 14.1, "structure_from_learned_potential": {"lattice_angstrom": [[11.424, 0.0, 0.0], [-5.712, 9.894, 0.0], [0.0, 0.0, 26.737]], "sites_fractional": [["W", 0.1634, 0.6562, 0.0479], ["Se", 0.8298, 0.3237, 0.9849], ["Se", 0.8301, 0.3221, 0.1088], ["W", 0.33, 0.9902, 0.0479], ["Se", 0.9974, 0.6569, 0.9857], ["Se", 0.9966, 0.6566, 0.1102], ["W", 0.1648, 0.1568, 0.0472], ["Se", 0.8299, 0.8219, 0.9854], ["Se", 0.8303, 0.8243, 0.1101], ["W", 0.3295, 0.4916, 0.0485], ["Se", 0.9972, 0.1563, 0.9849], ["Se", 0.9968, 0.1565, 0.107], ["W", 0.497, 0.8234, 0.0479], ["Se", 0.1648, 0.4914, 0.9848], ["Se", 0.1613, 0.4893, 0.1103], ["W", 0.4971, 0.3239, 0.0484], ["Se", 0.1633, 0.9895, 0.9855], ["Se", 0.1638, 0.9908, 0.1101], ["W", 0.6634, 0.657, 0.0483], ["Se", 0.3311, 0.3265, 0.9868], ["Se", 0.3296, 0.3233, 0.1103], ["W", 0.8284, 0.9883, 0.0468], ["Se", 0.4968, 0.6566, 0.986], ["Se", 0.497, 0.6577, 0.1107], ["W", 0.6633, 0.156, 0.0472], ["Se", 0.3301, 0.8234, 0.9857], ["Se", 0.3302, 0.8237, 0.1102], ["W", 0.8307, 0.4905, 0.0478], ["Se", 0.4962, 0.1574, 0.9859], ["Se", 0.4978, 0.1567, 0.1099], ["W", 0.9969, 0.8234, 0.048], ["Se", 0.6633, 0.49, 0.9861], ["Se", 0.6643, 0.4902, 0.1104], ["W", 0.9976, 0.325, 0.0465], ["Se", 0.6625, 0.9894, 0.9848], ["Se", 0.6639, 0.9904, 0.1097], ["O", 0.1059, 0.5519, 0.8096], ["Al", 0.3054, 0.3776, 0.7738], ["O", 0.2948, 0.5808, 0.4387], ["Si", 0.8588, 0.0193, 0.7003], ["O", 0.4451, 0.3691, 0.2992], ["O", 0.9054, 0.176, 0.6846], ["O", 0.061, 0.88, 0.7105], ["O", 0.9513, 0.8619, 0.3133], ["Si", 0.5727, 0.7985, 0.6678], ["O", 0.8361, 0.7613, 0.6014], ["O", 0.647, 0.9814, 0.4848], ["O", 0.8266, 0.624, 0.2579], ["Al", 0.3629, 0.454, 0.2799], ["O", 0.0062, 0.2118, 0.3147], ["Al", 0.5911, 0.0657, 0.2693], ["O", 0.3112, 0.3204, 0.5959], ["Si", 0.4254, 0.7609, 0.3001], ["Si", 0.6545, 0.5072, 0.5082], ["O", 0.0269, 0.9299, 0.5344], ["O", 0.6088, 0.5506, 0.645], ["O", 0.1607, 0.8005, 0.3882], ["O", 0.3652, 0.2795, 0.8003], ["O", 0.1954, 0.83, 0.5522], ["O", 0.0565, 0.3921, 0.4609], ["O", 0.3147, 0.1841, 0.8918], ["Al", 0.7658, 0.1604, 0.8189], ["Si", 0.7958, 0.5356, 0.7244], ["Si", 0.6721, 0.6667, 0.6009], ["O", 0.1565, 0.091, 0.3584], ["O", 0.5387, 0.6807, 0.7076], ["O", 0.724, 0.1364, 0.7533], ["O", 0.915, 0.1497, 0.4936], ["O", 0.1947, 0.317, 0.4046], ["Al", 0.5012, 0.2489, 0.4516], ["O", 0.4901, 0.2747, 0.6251], ["O", 0.4586, 0.9696, 0.7519], ["Si", 0.4985, 0.2768, 0.2724], ["Al", 0.0641, 0.3135, 0.707], ["O", 0.212, 0.3485, 0.2527], ["O", 0.6892, 0.1536, 0.2185], ["O", 0.8922, 0.5526, 0.7703], ["O", 0.8678, 0.6372, 0.6796], ["O", 0.5238, 0.3451, 0.5133], ["O", 0.6323, 0.3272, 0.403], ["O", 0.3957, 0.8443, 0.4601], ["O", 0.6636, 0.5481, 0.741], ["O", 0.769, 0.627, 0.3527], ["O", 0.8395, 0.2794, 0.38], ["Si", 0.179, 0.6862, 0.5705], ["Si", 0.3011, 0.7878, 0.6763], ["O", 0.574, 0.0443, 0.4002], ["Si", 0.7892, 0.9991, 0.5033], ["O", 0.8984, 0.1338, 0.8344], ["O", 0.1302, 0.2689, 0.7577], ["Si", 0.2016, 0.1767, 0.4102], ["Al", 0.6428, 0.9497, 0.368], ["Al", 0.0145, 0.1144, 0.7986], ["O", 0.1148, 0.0872, 0.2634], ["O", 0.8065, 0.0066, 0.3855], ["O", 0.1018, 0.9218, 0.6212], ["O", 0.1503, 0.3187, 0.8728], ["O", 0.1088, 0.3501, 0.5523], ["Si", 0.9901, 0.3051, 0.5099], ["Al", 0.7351, 0.514, 0.401], ["Si", 0.8687, 0.458, 0.5572], ["O", 0.1288, 0.6691, 0.4674], ["Si", 0.1655, 0.4412, 0.4162], ["O", 0.7, 0.0888, 0.3207], ["O", 0.4895, 0.8922, 0.2635], ["O", 0.3486, 0.0386, 0.8239], ["Si", 0.2813, 0.6908, 0.4734], ["O", 0.6898, 0.9395, 0.6946], ["Si", 0.9843, 0.925, 0.4733], ["Al", 0.4104, 0.2567, 0.5646], ["O", 0.0551, 0.1265, 0.5961], ["O", 0.2929, 0.0914, 0.5535], ["O", 0.7714, 0.3953, 0.6037], ["Al", 0.9404, 0.4517, 0.3603], ["Si", 0.046, 0.7052, 0.4284], ["O", 0.6188, 0.5911, 0.5481], ["O", 0.6344, 0.3773, 0.242], ["Si", 0.1883, 0.9764, 0.678], ["Si", 0.172, 0.785, 0.3283], ["O", 0.2302, 0.6964, 0.6274], ["O", 0.8757, 0.3372, 0.5291], ["Al", 0.6613, 0.2122, 0.3623], ["O", 0.9161, 0.5578, 0.4082], ["O", 0.7978, 0.5181, 0.5203], ["O", 0.833, 0.8988, 0.4749], ["O", 0.8869, 0.4495, 0.2164], ["O", 0.9593, 0.1749, 0.2209], ["Si", 0.5566, 0.5494, 0.7025], ["O", 0.2974, 0.9276, 0.672], ["Al", 0.3589, 0.2903, 0.6585], ["O", 0.9102, 0.0028, 0.7521], ["Al", 0.5895, 0.0254, 0.7109], ["Si", 0.8847, 0.6984, 0.3113], ["O", 0.0148, 0.6687, 0.3169], ["O", 0.468, 0.8551, 0.6671], ["Si", 0.5264, 0.9962, 0.459], ["O", 0.2535, 0.1348, 0.6829], ["Al", 0.2675, 0.6404, 0.7841], ["O", 0.2731, 0.7347, 0.3125], ["O", 0.5152, 0.7967, 0.3503], ["Si", 0.9575, 0.4607, 0.7884], ["O", 0.3512, 0.218, 0.4267], ["O", 0.5027, 0.1129, 0.4802], ["O", 0.3608, 0.8069, 0.8245], ["Si", 0.1643, 0.9487, 0.5633], ["Al", 0.8697, 0.1547, 0.3524], ["O", 0.0203, 0.5754, 0.5706], ["O", 0.6557, 0.5427, 0.451], ["Si", 0.7921, 0.4661, 0.2575], ["O", 0.7318, 0.3779, 0.703], ["Si", 0.2866, 0.1401, 0.8319], ["O", 0.411, 0.6204, 0.279], ["O", 0.3914, 0.1734, 0.2316], ["O", 0.2567, 0.7008, 0.7253], ["O", 0.6018, 0.7577, 0.6142], ["O", 0.1038, 0.4798, 0.3688], ["O", 0.6548, 0.1565, 0.6653], ["Al", 0.6474, 0.2985, 0.6445], ["Al", 0.9377, 0.8029, 0.6628], ["Al", 0.9204, 0.9609, 0.5898], ["O", 0.2769, 0.6601, 0.5335], ["O", 0.9833, 0.7933, 0.4508], ["O", 0.0949, 0.0684, 0.4508], ["Si", 0.45, 0.9827, 0.8111], ["O", 0.2018, 0.9265, 0.3021], ["O", 0.1268, 0.0683, 0.8231], ["O", 0.9695, 0.3899, 0.7314], ["O", 0.4098, 0.4099, 0.7078], ["Si", 0.1477, 0.285, 0.5985], ["Al", 0.8036, 0.2613, 0.7082], ["O", 0.8131, 0.4174, 0.3134], ["O", 0.543, 0.1808, 0.3069], ["Si", 0.0749, 0.209, 0.2634], ["O", 0.1586, 0.3547, 0.6526], ["O", 0.8464, 0.3389, 0.8209], ["O", 0.3395, 0.5394, 0.7829], ["O", 0.7879, 0.9663, 0.5615], ["O", 0.5929, 0.0569, 0.8398], ["Si", 0.1043, 0.9923, 0.3106], ["O", 0.8919, 0.9379, 0.6583], ["H", 0.9822, 0.1663, 0.1867], ["H", 0.2958, 0.1346, 0.2384], ["H", 0.765, 0.1385, 0.2153], ["H", 0.8537, 0.3542, 0.2107], ["H", 0.3416, 0.7878, 0.8598], ["H", 0.0517, 0.2681, 0.8685], ["H", 0.4022, 0.2627, 0.8964], ["H", 0.1732, 0.2552, 0.8874]]}, "structure_after_r2scan": {"lattice_angstrom": [[11.424, 0.0, 0.0], [-5.712, 9.894, 0.0], [0.0, 0.0, 26.737]], "sites_fractional": [["W", 0.1858, 0.6602, 0.0477], ["Se", 0.8525, 0.3273, 0.9841], ["Se", 0.8526, 0.3253, 0.1088], ["W", 0.3526, 0.9937, 0.0476], ["Se", 0.0194, 0.6603, 0.9852], ["Se", 0.0189, 0.6597, 0.1103], ["W", 0.1882, 0.1597, 0.0471], ["Se", 0.8524, 0.8251, 0.9847], ["Se", 0.8525, 0.8277, 0.11], ["W", 0.3525, 0.4953, 0.0485], ["Se", 0.0208, 0.1599, 0.9844], ["Se", 0.0197, 0.1596, 0.1069], ["W", 0.52, 0.8276, 0.0474], ["Se", 0.1876, 0.4955, 0.9848], ["Se", 0.184, 0.493, 0.1104], ["W", 0.5206, 0.3277, 0.0482], ["Se", 0.1849, 0.9912, 0.9852], ["Se", 0.1864, 0.9934, 0.1104], ["W", 0.6862, 0.66, 0.0478], ["Se", 0.3547, 0.3311, 0.9867], ["Se", 0.353, 0.3272, 0.1105], ["W", 0.8511, 0.9919, 0.0463], ["Se", 0.5193, 0.6601, 0.9854], ["Se", 0.5201, 0.6617, 0.1105], ["W", 0.6859, 0.1595, 0.0467], ["Se", 0.3526, 0.827, 0.9851], ["Se", 0.3531, 0.8272, 0.1101], ["W", 0.8527, 0.4934, 0.0475], ["Se", 0.5185, 0.1608, 0.9849], ["Se", 0.5206, 0.16, 0.1101], ["W", 0.0192, 0.8266, 0.0479], ["Se", 0.686, 0.4935, 0.9852], ["Se", 0.6872, 0.494, 0.1105], ["W", 0.02, 0.3283, 0.0464], ["Se", 0.6851, 0.9928, 0.9839], ["Se", 0.687, 0.9942, 0.1094], ["O", 0.0965, 0.5531, 0.8112], ["Al", 0.2629, 0.371, 0.7977], ["O", 0.2928, 0.58, 0.4391], ["Si", 0.8492, 0.0172, 0.7003], ["O", 0.4419, 0.3687, 0.2978], ["O", 0.8996, 0.1755, 0.6861], ["O", 0.0525, 0.8815, 0.7107], ["O", 0.9487, 0.8589, 0.3131], ["Si", 0.5647, 0.7966, 0.6674], ["O", 0.8329, 0.7659, 0.5997], ["O", 0.6444, 0.9833, 0.4834], ["O", 0.8214, 0.6192, 0.2588], ["Al", 0.3598, 0.4536, 0.2784], ["O", 0.0035, 0.2115, 0.3143], ["Al", 0.5864, 0.0653, 0.2687], ["O", 0.3036, 0.3168, 0.5956], ["Si", 0.4216, 0.76, 0.3005], ["Si", 0.6476, 0.5069, 0.5084], ["O", 0.0224, 0.9328, 0.5344], ["O", 0.6149, 0.5578, 0.6436], ["O", 0.1533, 0.8009, 0.388], ["O", 0.3477, 0.2812, 0.8047], ["O", 0.1861, 0.8273, 0.5516], ["O", 0.0558, 0.3925, 0.4613], ["O", 0.2823, 0.1682, 0.8929], ["Al", 0.7604, 0.1615, 0.8205], ["Si", 0.7944, 0.5389, 0.7226], ["Si", 0.6688, 0.6709, 0.5996], ["O", 0.1536, 0.0891, 0.3577], ["O", 0.5337, 0.6793, 0.7068], ["O", 0.7191, 0.1358, 0.7546], ["O", 0.9136, 0.1491, 0.493], ["O", 0.1905, 0.3154, 0.4045], ["Al", 0.4976, 0.2484, 0.4508], ["O", 0.4869, 0.2742, 0.6232], ["O", 0.4528, 0.9659, 0.7538], ["Si", 0.4933, 0.2748, 0.2709], ["Al", 0.0596, 0.3138, 0.7089], ["O", 0.2088, 0.3464, 0.252], ["O", 0.683, 0.1545, 0.2182], ["O", 0.8879, 0.5555, 0.7696], ["O", 0.8711, 0.6371, 0.6772], ["O", 0.5168, 0.345, 0.5126], ["O", 0.6287, 0.3277, 0.4028], ["O", 0.3931, 0.8443, 0.4599], ["O", 0.6665, 0.5571, 0.7391], ["O", 0.7665, 0.6276, 0.3536], ["O", 0.8387, 0.2809, 0.38], ["Si", 0.1725, 0.6848, 0.5703], ["Si", 0.2922, 0.7844, 0.677], ["O", 0.5693, 0.0456, 0.3991], ["Si", 0.7855, 0.9994, 0.5022], ["O", 0.8967, 0.1391, 0.8362], ["O", 0.1114, 0.2645, 0.7623], ["Si", 0.1975, 0.175, 0.4094], ["Al", 0.639, 0.9518, 0.3672], ["Al", 0.9984, 0.1031, 0.7984], ["O", 0.1094, 0.0847, 0.2629], ["O", 0.8023, 0.008, 0.3849], ["O", 0.0962, 0.9205, 0.6214], ["O", 0.1669, 0.3282, 0.8611], ["O", 0.1008, 0.3476, 0.5533], ["Si", 0.9857, 0.3042, 0.5096], ["Al", 0.731, 0.5137, 0.4014], ["Si", 0.8626, 0.4535, 0.5571], ["O", 0.1265, 0.6684, 0.4666], ["Si", 0.163, 0.4411, 0.4162], ["O", 0.6976, 0.092, 0.3201], ["O", 0.4856, 0.8917, 0.2643], ["O", 0.3465, 0.0447, 0.824], ["Si", 0.2789, 0.6908, 0.4734], ["O", 0.681, 0.9392, 0.6939], ["Si", 0.98, 0.9244, 0.4734], ["Al", 0.4042, 0.2553, 0.5639], ["O", 0.0479, 0.1247, 0.5976], ["O", 0.2876, 0.0895, 0.5532], ["O", 0.7716, 0.3865, 0.6048], ["Al", 0.9378, 0.4535, 0.3601], ["Si", 0.0415, 0.7043, 0.4287], ["O", 0.6133, 0.595, 0.5467], ["O", 0.6303, 0.3739, 0.2408], ["Si", 0.1814, 0.9751, 0.6786], ["Si", 0.1669, 0.7825, 0.3283], ["O", 0.2202, 0.6951, 0.6277], ["O", 0.8688, 0.3351, 0.5267], ["Al", 0.6628, 0.2194, 0.3597], ["O", 0.9119, 0.5569, 0.4089], ["O", 0.7884, 0.5149, 0.5228], ["O", 0.8285, 0.898, 0.4744], ["O", 0.8886, 0.4478, 0.2201], ["O", 0.9554, 0.174, 0.2201], ["Si", 0.5542, 0.5489, 0.7007], ["O", 0.2897, 0.9249, 0.674], ["Al", 0.356, 0.2888, 0.6581], ["O", 0.8911, 0.9937, 0.753], ["Al", 0.5837, 0.0245, 0.7128], ["Si", 0.8806, 0.6954, 0.3116], ["O", 0.0094, 0.662, 0.3178], ["O", 0.458, 0.8504, 0.6676], ["Si", 0.5231, 0.9972, 0.4577], ["O", 0.2488, 0.1336, 0.6822], ["Al", 0.2585, 0.6445, 0.7863], ["O", 0.2693, 0.7332, 0.3139], ["O", 0.5122, 0.7969, 0.3506], ["Si", 0.9498, 0.4619, 0.7885], ["O", 0.3472, 0.217, 0.4261], ["O", 0.4986, 0.1128, 0.4799], ["O", 0.3515, 0.8093, 0.827], ["Si", 0.1579, 0.9477, 0.5634], ["Al", 0.8671, 0.1559, 0.3519], ["O", 0.0151, 0.5709, 0.5692], ["O", 0.6534, 0.5444, 0.4512], ["Si", 0.7861, 0.4612, 0.258], ["O", 0.7284, 0.3793, 0.7027], ["Si", 0.2727, 0.1351, 0.8322], ["O", 0.4061, 0.6193, 0.2792], ["O", 0.3869, 0.1705, 0.2304], ["O", 0.2474, 0.6972, 0.7262], ["O", 0.5962, 0.7597, 0.6134], ["O", 0.1012, 0.4813, 0.3693], ["O", 0.646, 0.1546, 0.6674], ["Al", 0.6422, 0.2968, 0.6446], ["Al", 0.9322, 0.8031, 0.662], ["Al", 0.9131, 0.9609, 0.5898], ["O", 0.2734, 0.6615, 0.5338], ["O", 0.9792, 0.7913, 0.4524], ["O", 0.0914, 0.0663, 0.4501], ["Si", 0.4445, 0.9835, 0.8128], ["O", 0.1967, 0.9227, 0.3014], ["O", 0.1137, 0.0589, 0.8206], ["O", 0.9637, 0.3904, 0.7322], ["O", 0.4147, 0.4108, 0.7029], ["Si", 0.1411, 0.2833, 0.5996], ["Al", 0.7974, 0.2611, 0.7093], ["O", 0.8009, 0.4115, 0.3154], ["O", 0.5379, 0.1803, 0.3062], ["Si", 0.0706, 0.2078, 0.2626], ["O", 0.1506, 0.3529, 0.6536], ["O", 0.8383, 0.3399, 0.8207], ["O", 0.325, 0.5391, 0.7883], ["O", 0.7823, 0.9676, 0.5606], ["O", 0.5878, 0.0576, 0.841], ["Si", 0.1009, 0.9905, 0.3097], ["O", 0.8829, 0.9359, 0.6585], ["H", 0.9795, 0.1656, 0.186], ["H", 0.2911, 0.1371, 0.2344], ["H", 0.7527, 0.1323, 0.2111], ["H", 0.8546, 0.3541, 0.2108], ["H", 0.3328, 0.7898, 0.8623], ["H", 0.0664, 0.2824, 0.8607], ["H", 0.3739, 0.213, 0.9053], ["H", 0.1934, 0.2787, 0.8842]]}, "definitions": "The barrier for holes is the channel's valence edge less the insulator's, and that for electrons is the insulator's conduction edge less the channel's. By our own rule, the glass's valence edge passes over one filled level for every 20 anions, which in oxides usually puts it 0.2 to 0.7 eV under the highest, and with nitrogen can put it further. Its conduction edge passes over up to as many empty levels that are spread over fewer than ten atoms.", "run_times": ["r²SCAN and HSE06 on the channel in our DFT code, 2 runs (3 to 12 atoms): 24 to 45 s each on 16 vCPUs (AMD EPYC, Intel Xeon).", "melt, quench and vibrations of the glass with PET-MAD, 6 runs (112 atoms): 2,626 to 3,510 s each on 4 vCPUs (AMD EPYC).", "r²SCAN relaxation of the glass in our DFT code, 6 runs (112 atoms): 91 to 248 s each on 16 vCPUs (AMD EPYC, Intel Xeon).", "levels of the glass in our DFT code, once with HSE06 and twice with dielectric-dependent PBE0, 6 runs (112 atoms): 170 to 353 s each on 16 vCPUs (AMD EPYC, Intel Xeon).", "melt and quench of the film with PET-MAD, 16 runs (152 atoms): 1,633 to 2,027 s each on 4 vCPUs (AMD EPYC).", "relaxation of the sheet on the film with PET-MAD and D3, 16 runs (188 atoms): 187 to 802 s each on 4 vCPUs (AMD EPYC, Intel Xeon).", "r²SCAN+rVV10 relaxation of the stack in our DFT code, 16 runs (188 atoms): 64 to 262 s each on 16 vCPUs (AMD EPYC, Intel Xeon)."]}